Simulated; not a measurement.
{"formula": "Bi3VO7", "space_group": "P-1", "property": "band gap under pressure", "method": {"name": "r²SCAN, from cells of slightly less and more volume with the shape and atoms relaxed, at 0 K", "program": "dft", "known_error": "In our tests of r²SCAN on nine mostly stiff crystals without moments, the gap's dE/d ln V was on average 1.0 eV from the measured one and its dE/dP 7 meV per GPa, though a soft crystal's error per GPa can be many times that."}, "notes": ["The slopes leave out spin–orbit coupling, which can change them.", "The remaining notes are on the crystal's structure and ground state.", "Another structure of this formula is level with the crystal within the error of learned potentials' estimate, and it wasn't calculated. The estimate rests on a structure that a learned potential relaxed, and DFT didn't.", "With spin–orbit coupling a gap in r²SCAN is usually too narrow, so it needn't be nearer the real one than the gap without."], "caution": "The crystal's structure or ground state is in some doubt; see the notes after the results.", "structure": {"cell": {"a": 5.735, "b": 8.55, "c": 14.206, "alpha": 81.47, "beta": 86.57, "gamma": 88.27}, "sites": [["Bi", "2i", 0.1842, 0.0118, 0.3929], ["Bi", "2i", 0.1896, 0.2445, 0.1292], ["Bi", "2i", 0.248, 0.6114, 0.3097], ["Bi", "2i", 0.257, 0.8641, 0.0445], ["Bi", "2i", 0.2928, 0.7343, 0.6562], ["Bi", "2i", 0.3324, 0.0754, 0.7865], ["V", "2i", 0.2414, 0.4605, 0.8669], ["V", "2i", 0.2605, 0.3115, 0.5488], ["O", "2i", 0.0199, 0.0531, 0.0838], ["O", "2i", -0.0064, 0.8292, 0.7334], ["O", "2i", 0.0136, 0.2346, 0.617], ["O", "2i", 0.0311, 0.4176, 0.7942], ["O", "2i", 0.1389, 0.6215, 0.9189], ["O", "2i", 0.1736, 0.9266, 0.5559], ["O", "2i", 0.2414, 0.5051, 0.5368], ["O", "2i", 0.302, 0.2478, 0.4371], ["O", "2i", 0.3038, 0.2974, 0.9461], ["O", "2i", 0.3223, 0.8178, 0.2139], ["O", "2i", 0.5134, 0.4859, 0.2046], ["O", "2i", 0.5098, 0.117, 0.2714], ["O", "2i", 0.5114, 0.7535, 0.3804], ["O", "2i", 0.4876, 0.9645, 0.915]], "relaxed_in": "r²SCAN", "starting_structure": "a calculated one from the Open Quantum Materials Database"}, "values": {"gap_slope_with_pressure_meV_per_GPa": null, "gap_slope_with_log_volume_eV": null, "least_direct_gap_slope_with_log_volume_eV": null, "hydrostatic_bulk_modulus_GPa": null}, "ground_state": {"method": "r²SCAN", "program": "dft", "energy_above_hull_meV_per_atom": 0, "band_gap_eV": 2.94, "band_gap_with_spin_orbit_eV": 2.82, "magnetic_order": "none"}, "notes_on_the_results": {"notes": ["Under pressure the structure rearranges, with atoms moving by up to 0.20 Å, so the numbers that follow may be far off, and don't count as results. With 2% less and more volume (steps of 0.02 in ln V), and the shape and atoms relaxed, the pressure changes by +0.70 and −0.57 GPa, which is a bulk modulus of 31.8 GPa. Each 1% of volume changes a by 0.52%, b by 0.39% and c by 0.07%, and the angles too. The r²SCAN gap changes by −30 meV when squeezed and by +25 meV when stretched, so dE/d ln V is 1.36 eV and dE/dP is −42.9 meV per GPa. The least direct gap changes by −24 meV when squeezed and by +36 meV when stretched. Those make no single slope. The squeezed side alone gives a dE/d ln V of 1.20 eV and the stretched side 1.79, and neither counts as a result.", "The remaining notes are on the crystal's structure and ground state.", "The ground state's band edges weren't searched for again with spin–orbit coupling, so its gap with that may be too wide.", "Without spin–orbit coupling, a wide gap in r²SCAN of an oxide of Bi is typically within about 10% of the measured edge of absorption."]}, "run_times": {"this_property": ["r²SCAN relaxation in a fixed cell, 11 runs (44 atoms, 72 k-points): from 98 s (4 steps) to 4.8 min (9 steps) on 16 vCPUs (AMD EPYC), summing to 34 min.", "r²SCAN single point with band energies, 3 runs (44 atoms): from 28 s (16 k-points, bands at 43 k-points) to 38 s (16 k-points, bands at 44 k-points) on 16 vCPUs (AMD EPYC), summing to 95 s.", "Together these used 9.4 vCPU-hours."]}}